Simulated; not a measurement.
{"formula": "GeF2", "space_group": "Pnma", "property": "large polarons", "method": {"name": "r²SCAN+rVV10, by Fröhlich's model and Feynman's solution of it, from the band masses, the Born charges and the vibrations at Γ, with the response to a field in r²SCAN", "program": "dft", "known_error": "In our tests on six simple semiconductors and halides, the electrons' coupling lay within 20% of the value that follows from measurements in five (listed by Devreese, arXiv:cond-mat/0004497) and was half of it in CuCl (whose measured phonon we took from memory), and holes, edges of d or f bands and compounds of Pb, Bi or Po weren't tested."}, "notes": ["Masses are in electron masses, at the polar phonons' energy from each band edge, and α is the Fröhlich coupling. The model leaves out short-range forces, which can trap a carrier whatever its α.", "Here k is in the reciprocal vectors of the cell that is given.", "The remaining notes are on the crystal's structure and ground state.", "The gap of a halide in r²SCAN+rVV10 is typically 25 to 35% too narrow, by our tests."], "caution": "Some of these results are doubtful; see the notes after them.", "values": {"electron_frohlich_coupling": null, "electron_polaron_binding_meV": null, "electron_polaron_mass_m_e": null, "hole_frohlich_coupling": null, "hole_polaron_binding_meV": null, "hole_polaron_mass_m_e": null, "mean_longitudinal_polar_phonon_meV": null}, "structure": {"cell": {"a": 8.271, "b": 5.224, "c": 4.285}, "sites": [["Ge", "4c", 0.1131, 0.25, 0.2612], ["F", "4a", 0, 0, 0], ["F", "4c", 0.2781, 0.25, 0.9819]], "relaxed_in": "r²SCAN+rVV10", "starting_structure": "a calculated one from the Materials Project"}, "ground_state": {"method": "r²SCAN+rVV10", "program": "dft", "energy_above_hull_meV_per_atom": 28, "magnetic_order": "none"}, "notes_on_the_results": {"notes": ["A vibration at Γ is imaginary, at 58i cm⁻¹, so the crystal would distort. That vibration's kinetic energy is 99% F.", "ε∞ is 2.99. What follows is for the undistorted crystal, and leaves out any vibration that stays imaginary with the long wave's own field. By the others, 1/ε∞ − 1/ε₀, as a mean over directions, is 0.236. The longitudinal polar modes that screen most lie between 14 and 75 meV. One mean stands for them only roughly. Of all this, only ε∞ counts as a value.", "Electrons, at a point near k = (0, 0.32, 0): the conductivity mass is 0.97, and α uses ⟨√m⟩² = 1.0. Summed over the polar modes, α is 4.32, and with a mean phonon of 45 meV the length √(ħ/2mω) is 9.2 Å. The polaron is bound by 206 meV, and its mass is 3.0. None of these numbers for the electrons counts as a value, since the crystal would distort.", "Holes, at Γ: the conductivity mass is 3.6, and α uses ⟨√m⟩² = 5.6. Summed over the polar modes, α is 9.50, and with a mean phonon of 46 meV the length √(ħ/2mω) is 3.9 Å. The polaron is bound by 569 meV, and its mass is 5700. With the band's anisotropy, the coupling is taken to add to the polaron's mass as α = 17.47 would in a round band. By direction and band, the masses run from about 1.6 to 130 or more, so one mass stands for them only roughly. The polaron's binding and mass are unsure, since so strongly coupled a carrier may well trap itself and hop, which a large polaron's model doesn't describe. None of these numbers for the holes counts as a value, since the crystal would distort.", "The remaining notes are on the crystal's structure and ground state.", "Another structure of this formula, a measured one (COD 1528938) in space group P2_12_12_1, lies 7 meV per atom below the crystal."]}, "run_times": {"this_property": ["r²SCAN+rVV10 finite-difference Γ-point phonons with their ground state (12 atoms, 48 k-points): 26 s on 16 vCPUs (AMD EPYC).", "r²SCAN DFPT permittivity and Born charges with their ground state (12 atoms, 48 k-points, further k-points of its own for the field's response): 8 s on 16 vCPUs (AMD EPYC).", "r²SCAN+rVV10 single point with band energies (12 atoms, 48 k-points, bands at 99 k-points): 8 s on 16 vCPUs (AMD EPYC).", "r²SCAN+rVV10 single point with band energies, 2 runs (12 atoms, 48 k-points): 6 s (bands at 1 k-point) and 9 s (bands at 56 k-points) on 4 vCPUs (AMD EPYC).", "Together these used 12 vCPU-minutes."]}}